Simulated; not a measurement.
{"formula": "NbNiB3", "space_group": "Cmcm", "property": "electric field gradients and quadrupole couplings", "method": {"name": "r²SCAN", "program": "our DFT code", "known_error": "In our tests on 74 crystals, none a known magnet or with a U, 83 quadrupole couplings lay typically 10% from the measured ones, but small ones can be far off, and in four salts with nearly degenerate d orbitals Fe's Mössbauer splittings were mostly 1.6 to 3 times too large."}, "notes": ["The gradients are for atoms at rest. Vzz is the tensor's principal value of largest size. A coupling is the size of eQVzz/h, for the isotope's tabulated quadrupole moment Q (Stone, IAEA, INDC(NDS)-0833, 2021). A site's number counts its element's sites in the structure's order.", "The gradient at Ni is less sure than the known error says. In our repeats of gradients over 0.3 × 10²¹ V/m² that passed our other checks, our DFT code's and VASP's sizes differed by over a quarter at 17 of 48 sites of Ni and 12 of 44 of Ir, against 4% of all others.", "The gradients are those of the magnetic state, whose order, uneven filling of the orbitals or slight distortion can give a site a gradient or an asymmetry that the structure's symmetry forbids. Where it makes a site's atoms differ, the largest is given. An NQR line leaves out the hyperfine field of that order, which would split it."], "caution": "Some of these results are doubtful; see the notes after them.", "structure": {"cell": {"a": 3.225, "b": 17.903, "c": 3.054}, "sites": [["Nb", "4c", 0, 0.0756, 0.25], ["Ni", "4c", 0, 0.7934, 0.25], ["B", "4c", 0, 0.3717, 0.25], ["B", "4c", 0, 0.4749, 0.25], ["B", "4c", 0, 0.6788, 0.25]], "relaxed_in": "r²SCAN", "starting_structure": "a calculated one from the Open Quantum Materials Database"}, "values": {"sites": {"Nb": {"Vzz_1e21_V_per_m2": 4.06, "asymmetry": 0.78, "isotope": "93Nb", "quadrupole_coupling_size_MHz": 31.4, "highest_NQR_line_MHz": 4.97}, "Ni": {"Vzz_1e21_V_per_m2": -4.19, "asymmetry": 0.63, "isotope": "61Ni", "quadrupole_coupling_size_MHz": 16.4, "highest_NQR_line_MHz": 8.74}, "B1": {"Vzz_1e21_V_per_m2": -0.49, "asymmetry": 0.72, "Vzz_axis": "along c", "isotope": "11B", "quadrupole_coupling_size_MHz": 0.481, "highest_NQR_line_MHz": 0.26}, "B2": {"Vzz_1e21_V_per_m2": -0.15, "asymmetry": 0.87, "Vzz_axis": "along c", "isotope": "11B", "quadrupole_coupling_size_MHz": 0.146, "highest_NQR_line_MHz": 0.082}, "B3": {"Vzz_1e21_V_per_m2": 0.48, "asymmetry": 0.29, "Vzz_axis": "along a", "isotope": "11B", "quadrupole_coupling_size_MHz": 0.473, "highest_NQR_line_MHz": 0.24}}}, "ground_state": {"method": "r²SCAN", "program": "our DFT code", "energy_above_hull_meV_per_atom": 41, "magnetic_order": "ferromagnetic", "kind_of_order_is_decided_in_this_method": false}, "notes_on_the_results": {"notes": ["By Löwdin's projections, B1's p orbital along the axis of Vzz holds 0.89 electrons, and the two across it 0.89 each on average; B2's p orbital along the axis of Vzz holds 0.85 electrons, and the two across it 0.87 each on average; B3's p orbital along the axis of Vzz holds 0.90 electrons, and the two across it 0.90 each on average. These counts move charge from anions to cations, so they compare only between sites with like neighbours, and to about 0.03 electron. In our tests an imbalance of under 0.2 electron followed the gradient poorly.", "At Nb and Ni, a coarser mesh of k-points may change the gradient by up to a quarter, or by 0.04 × 10²¹ V/m² where it is small.", "Where the asymmetry is near 1, Vzz's sign and axis say little.", "The remaining notes are on the crystal's structure and ground state.", "The magnetic order is undecided, since the lowest states are too close to rank with confidence. DFT often gives a metal weak moments that the real one lacks, so this one's may not be real."]}, "run_times": {"this_property": ["Our DFT code, r²SCAN single point with electric field gradients, 2 runs (10 atoms, spin-polarised): 59 s (2,080 k-points) and 1.7 min (4,500 k-points) on 16 vCPUs (AMD EPYC).", "Our DFT code, r²SCAN single point (10 atoms, 960 k-points, spin-polarised): 31 s on 16 vCPUs (AMD EPYC).", "Together these used 51 vCPU-minutes."]}}